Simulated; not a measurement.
{"formula": "Ge2SeS3", "space_group": "Cm", "property": "shifts of the vibrations at Γ with pressure", "method": {"name": "harmonic modes at Γ, from force constants by displacements in r²SCAN+rVV10, in cells with 2% less and more volume, with the shape and atoms relaxed", "program": "The DFT code, with our own scripts for the modes and their slopes", "known_error": "In our tests on 14 insulators without moments, half of 62 measured slopes, all under 10 cm⁻¹ per GPa, were met within 0.4, and nine in ten within 1.1."}, "notes": ["A Grüneisen parameter is −d ln ν/d ln V, and a slope is that times the frequency over the bulk modulus, both at zero pressure and 0 K.", "In our tests, two codes' Grüneisen parameters differed by up to 0.15 for lines above 170 cm⁻¹, and mostly by up to 0.4 for those from 90 to 150, and none under 90 was compared. For a line near 90 cm⁻¹ that pressure softens fast, they were −5.9 and −4.4.", "Polar modes are taken at their transverse frequencies.", "The cell's angles change too, so the axes' changes needn't add up to the volume's.", "The remaining notes are on the crystal's structure and ground state.", "The gap in r²SCAN+rVV10 is typically 20 to 30% too narrow, by our tests."], "caution": "Some of these results are doubtful; see the notes after them.", "structure": {"cell": {"a": 10.684, "b": 5.924, "c": 6.087, "beta": 123.72}, "sites": [["Ge", "4b", 0, 0.2481, 0], ["Se", "2a", 0.367, 0, 0.6424], ["S", "2a", 0.1325, 0, 0.9321], ["S", "2a", 0.6237, 0, 0.3258], ["S", "2a", 0.8732, 0, 0.0813]], "relaxed_in": "r²SCAN+rVV10", "starting_structure": "a calculated one from the Open Quantum Materials Database"}, "values": {"highest_mode_slope_cm-1_per_GPa": 4.2, "highest_mode_gruneisen_parameter": 0.11, "least_gruneisen_parameter_of_modes_from_50_cm-1": -0.3, "modes": [{"frequency_cm-1": 67, "symmetry": "A′", "allowed_in": "Raman and infrared", "gruneisen_parameter": 3.1, "slope_cm-1_per_GPa": 18.4, "kinetic_energy_and_motion": "S 48%, Se 48%"}, {"frequency_cm-1": 98, "symmetry": "A″", "allowed_in": "Raman and infrared", "gruneisen_parameter": -0.3, "slope_cm-1_per_GPa": -3.0, "kinetic_energy_and_motion": "Ge 61%, Se 24%, S 15%"}, {"frequency_cm-1": 109, "symmetry": "A″", "allowed_in": "Raman and infrared", "gruneisen_parameter": -0.2, "slope_cm-1_per_GPa": -1.9, "kinetic_energy_and_motion": "Ge 75%, S 23%"}, {"frequency_cm-1": 111, "symmetry": "A′", "allowed_in": "Raman and infrared", "gruneisen_parameter": 1.3, "slope_cm-1_per_GPa": 12.3, "kinetic_energy_and_motion": "S 71%, Se 23%"}, {"frequency_cm-1": 142, "symmetry": "A′", "allowed_in": "Raman and infrared", "gruneisen_parameter": 0.7, "slope_cm-1_per_GPa": 8.1, "kinetic_energy_and_motion": "S 85%"}, {"frequency_cm-1": 153, "symmetry": "A′", "allowed_in": "Raman and infrared", "gruneisen_parameter": 0.6, "slope_cm-1_per_GPa": 8.5, "kinetic_energy_and_motion": "S 80%"}, {"frequency_cm-1": 232, "symmetry": "A′", "allowed_in": "Raman and infrared", "gruneisen_parameter": -0.09, "slope_cm-1_per_GPa": -1.9, "kinetic_energy_and_motion": "Ge 49%, Se 28%, S 22%"}, {"frequency_cm-1": 232, "symmetry": "A″", "allowed_in": "Raman and infrared", "gruneisen_parameter": 0.15, "slope_cm-1_per_GPa": 3.1, "kinetic_energy_and_motion": "Se 50%, Ge 44%; stretches Ge–Se"}, {"frequency_cm-1": 305, "symmetry": "A′", "allowed_in": "Raman and infrared", "gruneisen_parameter": 0.04, "slope_cm-1_per_GPa": 1.2, "kinetic_energy_and_motion": "Ge 48%, Se 33%, S 20%; stretches Ge–Se"}, {"frequency_cm-1": 324, "symmetry": "A″", "allowed_in": "Raman and infrared", "gruneisen_parameter": 0.07, "slope_cm-1_per_GPa": 2.1, "kinetic_energy_and_motion": "S 62%, Ge 38%; stretches Ge–S"}, {"frequency_cm-1": 329, "symmetry": "A″", "allowed_in": "Raman and infrared", "gruneisen_parameter": 0.03, "slope_cm-1_per_GPa": 0.8, "kinetic_energy_and_motion": "S 86%; stretches Ge–S"}, {"frequency_cm-1": 336, "symmetry": "A″", "allowed_in": "Raman and infrared", "gruneisen_parameter": 0.12, "slope_cm-1_per_GPa": 3.5, "kinetic_energy_and_motion": "S 77%, Ge 23%; stretches Ge–S"}, {"frequency_cm-1": 399, "symmetry": "A′", "allowed_in": "Raman and infrared", "gruneisen_parameter": 0.03, "slope_cm-1_per_GPa": 0.9, "kinetic_energy_and_motion": "S 80%, Ge 19%; stretches Ge–S"}, {"frequency_cm-1": 419, "symmetry": "A′", "allowed_in": "Raman and infrared", "gruneisen_parameter": 0.06, "slope_cm-1_per_GPa": 2.4, "kinetic_energy_and_motion": "S 67%, Ge 33%; stretches Ge–S"}, {"frequency_cm-1": 439, "symmetry": "A′", "allowed_in": "Raman and infrared", "gruneisen_parameter": 0.11, "slope_cm-1_per_GPa": 4.2, "kinetic_energy_and_motion": "S 68%, Ge 32%; stretches Ge–S"}], "bulk_modulus_GPa": 11, "percent_change_of_axes_for_1_percent_of_volume": {"a": 0.39, "b": 0.08, "c": 0.59}}, "ground_state": {"method": "r²SCAN+rVV10", "program": "dft", "energy_above_hull_meV_per_atom": 42, "magnetic_order": "none"}, "notes_on_the_results": {"notes": ["In its harmonic spectrum, by frozen waves, a mode at Γ or on the zone's boundary is too soft, beside the calculation's noise, to be sure of its frequency or that it's real."]}, "run_times": {"this_property": ["r²SCAN+rVV10 relaxation in a fixed cell, 9 runs (6 atoms, 240 k-points): from 8 s (1 step) to 21 s (5 steps) on 16 vCPUs (AMD EPYC), summing to 2.1 min.", "r²SCAN+rVV10 finite-difference Γ-point phonons with their ground state, 3 runs (6 atoms, 120 k-points): 47 to 60 s each on 16 vCPUs (AMD EPYC), summing to 2.6 min.", "Together these used 75 vCPU-minutes."]}}